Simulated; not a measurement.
{"formula": "KLiCd3O4", "space_group": "Cm", "property": "orbital make-up of the electronic states", "method": {"name": "r²SCAN, with Löwdin's projections of the states", "program": "our DFT code", "known_error": "In our tests on 61 crystals, our DFT code and VASP agreed within 0.05 eV on a centre and 1 point on a share nine times in ten, but another choice of orbitals often changes a share by 10 to 60% of itself, and typically moves a centre by 0.1 eV, or by 0.3 for an early metal's d and 0.7 for a metal's p."}, "notes": ["Our DFT code projects the states on free atoms' orbitals, made orthogonal by Löwdin's method, and our own script averages over energy, so counts and shares are approximate.", "A shell's centre is the mean energy of the middle 80% of its filled states, over all its element's atoms, and its marks are the means around their 10% and 90% points. Its count includes its share of the bonds, so a formally empty shell has one too.", "What a shell has below the lowest energy that is counted, as in the 2s bands of N, O and F, is left out, so its count can be short.", "In our tests against measurement (in arXiv:1505.05245 and arXiv:2007.11150), r²SCAN put the d states of Zn and Cd 1.6 to 3.2 eV too high.", "Energies are from the valence-band top, and states are counted down to −12 eV, or −17 for K 3p and Cd 4d. A shell may have gaps between its marks, so its centre is a mean and needn't be a level. Weight in a distant band can pull a mark far out, and the centre too.", "The shares of the highest filled and the lowest empty state are means over any states that are degenerate with them. Those within 0.3 eV can differ, since a flatter band nearby can outweigh that state.", "The remaining notes are on the crystal's structure and ground state.", "The gap of an oxide of Zn, Cd, In or tetravalent Sn in r²SCAN is often half the real one."], "caution": "Some of these results are doubtful; see the notes after them.", "structure": {"cell": {"a": 11.818, "b": 3.609, "c": 8.622, "beta": 132.61}, "sites": [["K", "2a", 0, 0, 0], ["Li", "2a", 0.435, 0, 0.6578], ["Cd", "2a", 0.1827, 0, 0.8296], ["Cd", "2a", 0.6909, 0, 0.4817], ["Cd", "2a", 0.8729, 0, 0.2635], ["O", "2a", 0.2741, 0, 0.6807], ["O", "2a", 0.4511, 0, 0.199], ["O", "2a", 0.6442, 0, 0.937], ["O", "2a", 0.9067, 0, 0.5402]], "relaxed_in": "r²SCAN", "starting_structure": "a calculated one, made by putting other elements into a structure from the Materials Project or the Crystallography Open Database and relaxing it with the learned potential PET-OMat"}, "values": {"filled_shells": {"K 3p": {"electrons_per_atom": 5.9, "centre_eV": -12.35, "lower_mark_eV": -12.4, "upper_mark_eV": -12.2}, "Cd 4d": {"electrons_per_atom": 9.9, "centre_eV": -6.59, "lower_mark_eV": -7.1, "upper_mark_eV": -5.3}, "O 2p": {"electrons_per_atom": 5.3, "centre_eV": -1.57, "lower_mark_eV": -4.5, "upper_mark_eV": -0.4}}, "shares_within_0.3_eV_of_the_valence_band_top_percent": {"O 2p": 87, "Cd 4d": 10, "the rest": 3}, "shares_within_0.3_eV_of_the_conduction_band_bottom_percent": {"O 2p": 22, "Cd 4d": 1, "the rest": 77}, "shares_of_the_highest_filled_state_percent": {"O 2p": 88, "Cd 4d": 10, "the rest": 2}, "shares_of_the_lowest_empty_state_percent": {"O 2p": 16, "Cd 4d": 1, "the rest": 83}}, "ground_state": {"method": "r²SCAN", "program": "our DFT code", "energy_above_hull_meV_per_atom": 1, "magnetic_order": "none"}, "notes_on_the_results": {"notes": ["The highest energy at which K 3p holds most of the states is −12.05 eV, and the next band begins 4.85 eV above that.", "The rest of the states lies in shells that aren't named, such as most elements' outer s, or in no orbital, as between the atoms. At the conduction-band bottom it is so large that the named shells are a poor description. Most metals' empty p shells aren't projected on, so their neighbours' counts and shares take in part of that weight."]}, "run_times": {"this_property": ["Our DFT code, r²SCAN single point with density of states (9 atoms, 8×8×8 k-mesh, 17×17×17 k-mesh for the density of states): 1.8 min on 16 vCPUs (Intel Xeon)."]}}